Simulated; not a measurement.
{"formula": "Ca2Y3Pt4", "space_group": "P2_1/c", "property": "plasma frequency and Fermi velocity", "method": {"name": "r²SCAN", "program": "The DFT code and BoltzTraP2 26.3.1", "known_error": "In our tests on 28 metals, its plasma frequencies missed the measured ones by 13% in the median and were mostly too high, most of all in the magnets Fe and FeSn, at 1.7 and 2.6 times the measured."}, "notes": ["BoltzTraP2 interpolated the bands from 2737 irreducible k-points. The sums over the Fermi surface are at 300 K, without spin–orbit coupling. The plasma frequency is Drude's, unscreened. All electrons are taken to have one mean free path λ, which isn't calculated. Correlations that make electrons heavier are left out."], "values": {"plasma_frequency_eV": 2.4, "rms_fermi_velocity_1e5_m_per_s": 3.12, "resistivity_times_mean_free_path_1e-16_ohm_m2": 29.0, "lowest_plasma_frequency_eV": 2.04, "highest_plasma_frequency_eV": 2.57, "resistivity_times_mean_free_path_along_best_axis_1e-16_ohm_m2": 24.8, "resistivity_times_mean_free_path_along_worst_axis_1e-16_ohm_m2": 39.8}, "structure": {"cell": {"a": 7.738, "b": 7.677, "c": 7.597, "beta": 109.85}, "sites": [["Ca", "4e", 0.3042, 0.1764, 0.4236], ["Y", "2a", 0, 0, 0], ["Y", "4e", 0.2597, 0.6672, 0.25], ["Pt", "4e", 0.0031, 0.6306, 0.8713], ["Pt", "4e", 0.4065, 0.537, 0.6305]], "relaxed_in": "r²SCAN", "starting_structure": "a calculated one from the Alexandria database"}, "ground_state": {"method": "r²SCAN", "program": "dft", "energy_above_hull_meV_per_atom": 23, "magnetic_order": "none"}, "notes_on_the_results": {"notes": ["The plasma frequency is 2.57 eV along b, 2.54 along a and 2.04 normal to the ab plane, with a root mean square of 2.40. On their own k-mesh, these sums have 0.53 states per eV and atom at the Fermi level.", "The resistivity times λ is 24.8 × 10⁻¹⁶ Ω m² at 8° from a, 26.3 along b and 39.8 at 8° from the normal to the ab plane, with a harmonic mean of 29.0."]}, "run_times": {"this_property": ["r²SCAN single point with band energies, 13 runs (18 atoms, 120 k-points): from 21 s (bands at 60 k-points) to 3.2 min (bands at 684 k-points) on 16 vCPUs, summing to 18 min.", "BoltzTraP2, band interpolation and Boltzmann transport, 5 runs (18 atoms, 7 bands): from 3 s (60 irreducible k-points) to 42 s (2,737 irreducible k-points) on 4 vCPUs (AMD EPYC), summing to 60 s.", "Together these used 4.8 vCPU-hours."]}}